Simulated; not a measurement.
{"series": "on bare Ta(110): first a precursor of Si dissociates at its bond to Cl; and in this step the two parts join again and leave", "what_changes": "the rest of the precursor", "about": "These values are gathered from the members' own records, and the series may have further members that aren't given here. A pair of members is compared in the methods that have both. The methods disagree on it if two put it in opposite orders, each by more than any stated margin, and it's otherwise too close to tell if one is within that margin. Signs are counted likewise. A percentage is null where the mean size is within the margin. Agreement between methods doesn't show that they're right.", "quantities": [{"quantity": "the largest rise on the whole way from the reactants to the products, any desorption included, in eV", "methods_and_checks": ["Plane-wave PAW DFT on slabs in the DFT code, with no zero-point terms. A learned potential proposed the structures, r²SCAN+rVV10 converged them, and any other method is a single point on those. This sort of step hasn't been checked against measurements. Where 17 of our saddles' energies from the gas were set against experiments, mostly for small molecules on silicon and metals, r²SCAN+rVV10 was off by 0.38 eV on average (70% of their mean size), and too low in 16. On the same structures the error was 0.30 eV (55%) in rev-vdW-DF2, 0.28 eV (51%) in RPBE. RPBE has no dispersion term, so can put a state that dispersion binds, as it does a large adsorbed molecule, far too high. The methods' agreement is therefore also counted without it."], "members": [{"member": "SiH₃Cl", "note": "No saddle was found. Its own record lists a doubt.", "r²SCAN+rVV10": 4.18, "rev-vdW-DF2": 3.52, "RPBE": 2.73}, {"member": "SiMe₃Cl", "r²SCAN+rVV10": 3.05, "rev-vdW-DF2": 2.49, "RPBE": 1.69}], "agreement": {"margin": 0.03, "all methods but RPBE": {"on_each_member's_sign": {"agree": 2, "disagree": 0}, "on_each_pair's_order": {"agree": 1, "disagree": 0}}, "all methods": {"on_each_member's_sign": {"agree": 2, "disagree": 0}, "on_each_pair's_order": {"agree": 1, "disagree": 0}}, "rev-vdW-DF2 against r²SCAN+rVV10": {"on_each_member's_sign": {"agree": 2, "disagree": 0}, "on_each_pair's_order": {"agree": 1, "disagree": 0}, "mean_difference": -0.61, "mean_absolute_difference_as_percent_of_the_mean_size": 16.9, "mean_absolute_difference_in_changes_between_members_as_percent_of_their_mean_size": 8.8}, "RPBE against r²SCAN+rVV10": {"on_each_member's_sign": {"agree": 2, "disagree": 0}, "on_each_pair's_order": {"agree": 1, "disagree": 0}, "mean_difference": -1.4, "mean_absolute_difference_as_percent_of_the_mean_size": 38.9, "mean_absolute_difference_in_changes_between_members_as_percent_of_their_mean_size": 8.0}}}, {"quantity": "the reaction energy, in eV", "methods_and_checks": ["Plane-wave PAW DFT on slabs in the DFT code, with no zero-point terms. A learned potential proposed the structures, r²SCAN+rVV10 converged them, and any other method is a single point on those. This sort of step hasn't been checked against measurements. Where 17 of our saddles' energies from the gas were set against experiments, mostly for small molecules on silicon and metals, r²SCAN+rVV10 was off by 0.38 eV on average (70% of their mean size), and too low in 16. On the same structures the error was 0.30 eV (55%) in rev-vdW-DF2, 0.28 eV (51%) in RPBE. RPBE has no dispersion term, so can put a state that dispersion binds, as it does a large adsorbed molecule, far too high. The methods' agreement is therefore also counted without it."], "members": [{"member": "SiH₃Cl", "note": "Its own record lists a doubt.", "r²SCAN+rVV10": 4.18, "rev-vdW-DF2": 3.52, "RPBE": 2.73}, {"member": "SiMe₃Cl", "r²SCAN+rVV10": 3.05, "rev-vdW-DF2": 2.49, "RPBE": 1.15}], "agreement": {"margin": 0.03, "all methods but RPBE": {"on_each_member's_sign": {"agree": 2, "disagree": 0}, "on_each_pair's_order": {"agree": 1, "disagree": 0}}, "all methods": {"on_each_member's_sign": {"agree": 2, "disagree": 0}, "on_each_pair's_order": {"agree": 1, "disagree": 0}}, "rev-vdW-DF2 against r²SCAN+rVV10": {"on_each_member's_sign": {"agree": 2, "disagree": 0}, "on_each_pair's_order": {"agree": 1, "disagree": 0}, "mean_difference": -0.61, "mean_absolute_difference_as_percent_of_the_mean_size": 16.9, "mean_absolute_difference_in_changes_between_members_as_percent_of_their_mean_size": 8.8}, "RPBE against r²SCAN+rVV10": {"on_each_member's_sign": {"agree": 2, "disagree": 0}, "on_each_pair's_order": {"agree": 1, "disagree": 0}, "mean_difference": -1.67, "mean_absolute_difference_as_percent_of_the_mean_size": 46.3, "mean_absolute_difference_in_changes_between_members_as_percent_of_their_mean_size": 39.8}}}]}